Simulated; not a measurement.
{"formula": "HfVTe4", "space_group": "P2/m", "property": "magnetocrystalline anisotropy and orbital moments", "method": {"name": "r²SCAN with spin–orbit coupling, in the projected form, by second variation, summed by tetrahedra", "program": "dft", "known_error": "On 20 ferromagnetic metals in our tests, given their measured structures and orders, it had the measured easy direction for 16 and the anisotropy constant within a factor of two for 10, but another order can reverse its sign. r²SCAN has no unique form for spins that can tilt. On 60 random magnets with small cells, in the DFT code but with smearing, older PAW data and coarser k-meshes, the spin–orbit part in its multicollinear form, which we trust less, differed from the projected form's by a median of 21%, and had the other sign for 6. In the projected form, second variation came within 10% of self-consistent runs for 56 of the 58 of those that had both."}, "notes": ["With so heavy an element, second variation can be a third off a self-consistent result.", "The anisotropy is for 0 K, and includes the dipolar energy. We haven't tested the orbital moments against measurements.", "An element's sites are numbered as they come in the structure.", "The remaining notes are on the crystal's structure and ground state.", "r²SCAN+rVV10 can give a metal moments that are too large, or that the real one lacks, and can choose the wrong order."], "caution": "Some of these results are doubtful; see the notes after them.", "structure": {"cell": {"a": 6.67, "b": 3.813, "c": 6.641, "beta": 90.1}, "sites": [["Hf", "1a", 0, 0, 0], ["V", "1e", 0.5, 0.5, 0], ["Te", "2m", 0.3444, 0, 0.7459], ["Te", "2n", 0.1754, 0.5, 0.2656]], "relaxed_in": "r²SCAN+rVV10", "starting_structure": "a calculated one, made by putting other elements into a structure from the Materials Project or the Crystallography Open Database and relaxing it with the learned potential PET-OMat"}, "values": {"anisotropy_constant_MJ_per_m3": 0.12, "anisotropy_energy_meV_per_magnetic_atom": 0.13, "easy_axis": "[1 0 0.35]", "hard_axis": "[−0.35 0 1]", "direction_is_clear_of_the_k_point_error": false, "spin_magnetisation_T": 0.1, "orbital_moments_μB": {"spins along [1 0 0.35]": {"Hf": -0.005, "V": -0.01, "Te1": 0.013, "Te2": 0.002}, "spins along b": {"Hf": 0.009, "V": 0.006, "Te1": 0.016, "Te2": 0.004}}}, "ground_state": {"method": "r²SCAN+rVV10", "program": "dft", "energy_above_hull_meV_per_atom": 66, "magnetic_order": "ferromagnetic"}, "notes_on_the_results": {"notes": ["Spin–orbit coupling is added to the collinear state by second variation. In r²SCAN the spin moments within atomic spheres are V 1.78, Te1 −0.12, Te2 −0.05 μB.", "The easiest direction comes out as [1 0 0.35]. Spins along b cost 0.127 meV per magnetic atom more, and along [−0.35 0 1], the hardest, 0.723. The barrier between the first two is K = 0.120 MJ/m³, to within about 0.076 from the k-points and how they are summed. K is too near its error, so which direction is easier isn't settled.", "In meV per magnetic atom, the energy along b less that along [1 0 0.35] is made of +0.101 from spin–orbit coupling in second variation with smearing, +0.034 from removing the smearing and −0.008 from the dipolar fields between the atoms (without a sample's shape). Half the change in each element's spin–orbit energy is Hf +0.043, V +0.086, Te −0.043. That splits what two elements cause together equally between them, and would add up to the first part if second order were exact.", "Orbital moments are means over a site's atoms, projected on orthogonalised (Löwdin) atomic orbitals, in second variation, and positive where parallel to the atom's spin.", "The anisotropy field 2|K|/M would be 2.93 T and the hardness 3.76, but no field, magnetic hardness or energy product is given as a value, since K's sign isn't settled.", "The dipolar part is summed over the spin density of the run without spin–orbit coupling. It leaves out each atom's field on itself, taking an atom to be all the points that lie nearest to it. With touching spheres as the atoms, it would be −0.007 meV per magnetic atom, in place of −0.008.", "In its projected form, r²SCAN sees the spin density only along the direction that is being tested, so a tilt of the spins away from that direction has no exchange field.", "The finest k-mesh has 5,832 points. The directions' energies are summed on it by tetrahedra, which have no smearing but converge more slowly with the k-mesh. The density, the spin and orbital moments and the elements' shares have a Gaussian smearing of 0.1 eV. The PAW data and the cutoff, of 429 eV, are the defaults of the DFT code."]}, "run_times": {"this_property": ["r²SCAN single point (6 atoms, 216 k-points, spin-polarised): 40 s on 4 vCPUs (Intel Xeon).", "NumPy and SciPy, dipolar sum over the spin density: 5 s on 4 vCPUs (Intel Xeon).", "r²SCAN single point with force-theorem magnetic anisotropy, continued from the converged state, 2 runs (6 atoms, 216 k-points, spin-polarised): 5.8 min (1,728-point k-mesh for the non-self-consistent bands) and 11 min (5,832-point k-mesh for the non-self-consistent bands) on 4 vCPUs (Intel Xeon).", "Together these used 70 vCPU-minutes."]}}